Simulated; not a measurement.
{"formula": "La6CoIn2Ga", "space_group": "R-3", "property": "Bader charges", "method": {"name": "r²SCAN, with Bader's analysis of the density", "program": "our DFT code", "known_error": "In our tests on over 100 crystals, our DFT code's and VASP's mean charges of an element differed by 0.01 e in the median, and by about 0.3 e at most, in perchlorates, where our DFT code's match a calculation with all the electrons."}, "notes": ["A Bader charge is not an oxidation state: in a salt it's usually smaller, and in an alloy it also counts how the atoms share the space.", "Our own script averages the atoms' charges, and gives any maximum of the density on a bond between two like atoms of a non-metal or metalloid to those atoms.", "Electrons between the atoms, as in an electride, count as an atom's unless the density has a maximum there.", "The remaining notes are on the crystal's structure and ground state.", "r²SCAN puts the magnetic metals Cr, Fe and Co too low in energy beside many of their compounds, so one that has been made can seem unstable, most of all where that element is among its competing phases.", "r²SCAN can give a metal moments that are too large, or that the real one lacks, and can choose the wrong order."], "caution": "The crystal's structure or ground state is in some doubt; see the notes after the results.", "values": {"mean_charges_e": {"La": 0.87, "Co": -1.16, "In": -1.32, "Ga": -1.41}, "mean_basin_volumes_Å3": {"La": 28.0, "Co": 22.8, "In": 35.0, "Ga": 31.5}}, "structure": {"cell": {"a": 9.096, "c": 12.25}, "sites": [["La", "18f", 0.0031, 0.3649, 0.7377], ["Co", "3a", 0, 0, 0], ["In", "6c", 0, 0, 0.2248], ["Ga", "3b", 0, 0, 0.5]], "relaxed_in": "r²SCAN", "starting_structure": "a calculated one from the Alexandria database"}, "ground_state": {"method": "r²SCAN", "program": "our DFT code", "energy_above_hull_meV_per_atom": 85, "magnetic_order": "antiferromagnetic"}, "notes_on_the_results": {"notes": ["The remaining notes are on the crystal's structure and ground state.", "In its magnetic order, a distortion strains the crystal by up to 0.2%, which is averaged out in the structure that is given."]}, "run_times": {"this_property": ["Our DFT code, r²SCAN single point with Bader charges (20 atoms, 200 k-points, spin-polarised): 2.2 min on 16 vCPUs (AMD EPYC)."]}}